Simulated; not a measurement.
{"film": "amorphous In–Ga–Zn oxide (In:Ga:Zn = 3:2:1)", "defect": "one added H", "method": "Plane-wave PAW DFT in VASP 6.6.1, with the potentials In_d, Ga_d_GW, Zn, O and H, at 450 eV, in a periodic amorphous cell of about 72 metal atoms, made self-consistent at the one k-point (¼, ¼, ¼). Each run begins with a rough one in PBEsol, which in a charged cell gives a BRMIX warning, as it starts from neutral atoms. Every run is a single point at a structure that r²SCAN relaxed in our DFT code, in a cell that a learned potential had quenched. A defect's structure is a minimum from a search about one site. It needn't be the lowest there, nor its charge the stable one. The cell has one defect for about 100 O, and a uniform background cancels any charge. Its O are matched to the perfect film's by the least movement, which also names any vacant site, and a distance from the defect is from the nearest of that site and its H. r²SCAN and LAK are meta-GGAs, and HSE06 is a screened hybrid. A quadrupole coupling, as NMR sees it, is C_Q = eQV_zz/h, where V_zz is the largest principal value in size of the electric field gradient at the nucleus, with the atoms at rest and no spin. η is that tensor's asymmetry, from 0 to 1, and near 1 the sign of C_Q means little. Q is 2.85783 for ²H, −25.58 for ¹⁷O, 772 for ¹¹⁵In, 107 for ⁷¹Ga and 122 for ⁶⁷Zn, in mb (Pyykkö, Mol. Phys. 116, 1328, 2018), the last good to 8%. The cores are frozen, so their polarisation is left out. The atoms described are any H, any hydroxyl's O, the nearest metal to any H on metal and, where electrons are trapped, the nearby metal or pair of metals whose spheres gain most s electrons in r²SCAN. Beside an H, those must also match the metals that hold the electrons in our DFT code. If that leaves no O or no metal, the most changed one is added, which is that within 4 Å whose 1s level the defect moves most, up or down. In, Ga and Zn count as bonded to O within 2.65, 2.35 and 2.5 Å, and to H within 2.45, 2.2 and 2.25, and H to O within 1.3.", "film's_making": "The film is modelled by 8 cubic, periodic and stoichiometric cells of 174 atoms, with no surface and no hydrogen of their own. A learned potential cooled each from a melt, at 10 K/ps from 1,900 to 700 K, at no pressure. r²SCAN relaxed the cells to zero pressure, though a cube keeps a shear stress of about 1 GPa, and aged them: it put a vacancy (neutral, and +2) or a proton at each O, or a hydride beside each metal atom, relaxed, undid that and relaxed again, and kept any form that was over 0.04 eV lower with no O–O or metal–metal bond. A wider search can still find lower ones. A sputtered or ALD film isn't made so, and its structure may differ.", "known_errors": "Against PySCF's r²SCAN with all electrons in 11 small molecules, the gradients at In, Ga and Zn were on average 10 to 12% too small with the usual potentials, and 2 to 4% with semicore ones, which free the next s and p shells. With either they were about 4% too small at O, and 3% too large at H. In four cells of amorphous InGaZnO₄, semicore potentials raised In's by 10%, Ga's by 9% and Zn's by 4%. No value here is corrected for that. In five defects' cells with the usual potentials, a cutoff of 600 eV or four k-points moved an element's in r²SCAN by under 1% on average. No larger cell was tried, and no second code has repeated a film.", "lab_check": "Against seven measured couplings of Zn, Ga and O in crystalline oxides and hydroxides, r²SCAN's median miss was 20%, which misses our bar of 15%, LAK's 20% and HSE06's 18%. r²SCAN's were 20 to 26% too small at three Ga, 43% at the one Zn, and up to 17% too large at three O. With semicore potentials, which we tried afterwards, its median miss was 18%. We found none at In or H, or in a film.", "series": "Quadrupole couplings: added H atoms in amorphous In–Ga–Zn oxide (In:Ga:Zn = 3:2:1)", "cell": {"name": "cell 1, site 159", "atoms_with_no_defect": "In36 Ga24 Zn12 O102", "side_Å": 13.07, "film's_density_g/cm³": 6.15}, "charge": "−1", "hydrogen_is": "a hydroxyl", "atoms_within_4_Å_of_the_defect_or_described_below,_by_their_numbers_in_this_cell,_xyz_in_Å": "H 174: 0.00 0.00 0.00; O 114: -0.90 0.37 0.02; O 143: 1.60 -0.90 -0.25; Zn 62: -1.66 -1.37 0.93; O 86: 0.54 1.66 -1.73; Ga 45: 1.63 0.17 -1.90; O 159: 0.14 -0.99 -2.41; O 136: 1.57 1.73 1.24; In 26: -0.05 2.68 0.11; In 33: -1.43 0.65 -2.20; In 32: 1.56 -0.49 2.16; O 149: -0.53 -1.00 2.52; Ga 41: 0.79 -2.44 -1.13; O 91: -0.75 -2.70 -0.12; O 98: -1.43 2.52 1.67; Ga 59: 3.20 1.29 0.45; O 75: -3.42 -0.60 0.44; In 25: -3.09 1.49 0.79; O 116: -2.73 2.02 -1.18; O 111: 3.25 0.95 -1.35; O 109: 3.63 -0.25 1.40; In 13: -3.66 -1.04 -1.88", "about_this_form": ["A wider search in r²SCAN has since found a lower form at this site and charge.", "In r²SCAN this form's highest filled level lies over the conduction edge or within 0.3 eV of it, so in a larger cell the band may take its electrons.", "Its H is bonded as at charge +1, and metals nearby trap the two further electrons. Except in Ga-rich films with no In, such forms nearly always lie over their site's form at +1 in HSE06, even with the Fermi level at the conduction edge.", "The film doesn't go back once this defect is undone, so its changes include a lasting rearrangement."], "nuclei": [{"nucleus": "²H of atom 174", "is": "a hydroxyl's H", "neighbours_(and_how_many_O_each_metal_has)": "nearest O at 0.975 and 1.85 Å; its O has Zn at 2.10 Å (5 O), In at 2.30 Å (5 O), In at 2.47 Å (6 O), In at 2.58 Å (6 O)", "C_Q_MHz": {"r²SCAN": 0.258, "LAK": 0.257, "HSE06": 0.26}, "η": {"r²SCAN": 0.05, "LAK": 0.05, "HSE06": 0.05}}, {"nucleus": "¹⁷O of atom 114", "is": "a hydroxyl's O", "neighbours_(and_how_many_O_each_metal_has)": "Zn at 2.10 Å (5 O), In at 2.30 Å (5 O), In at 2.47 Å (6 O), In at 2.58 Å (6 O); H at 0.975 Å", "from_the_defect_Å": 0.97, "in_the_perfect_film": "In at 2.09 Å (5 O), In at 2.17 Å (6 O), In at 2.28 Å (6 O), In at 2.42 Å (6 O)", "moved_from_there_Å": 2.27, "in_the_perfect_film_in_r²SCAN": {"C_Q_MHz": 3.07, "η": 0.57}, "C_Q_MHz": {"r²SCAN": -6.04, "LAK": -6.37, "HSE06": -6.04}, "η": {"r²SCAN": 0.26, "LAK": 0.22, "HSE06": 0.27}}, {"nucleus": "¹¹⁵In of atom 13", "is": "a metal with a share of the trapped electrons", "neighbours": "O at 2.23, 2.23, 2.24 and 2.38 Å; nearest metal In at 2.81 Å", "from_the_defect_Å": 4.25, "in_the_perfect_film": "O at 2.09, 2.09, 2.16, 2.16 and 2.23 Å; nearest metal Ga at 2.99 Å", "moved_from_there_Å": 0.22, "s_electrons_gained_in_r²SCAN": 0.16, "in_the_perfect_film_in_r²SCAN": {"C_Q_MHz": 285, "η": 0.19}, "C_Q_MHz": {"r²SCAN": -263, "LAK": -277, "HSE06": -282}, "η": {"r²SCAN": 0.98, "LAK": 0.93, "HSE06": 0.95}}, {"nucleus": "¹¹⁵In of atom 33", "is": "a metal with a share of the trapped electrons", "neighbours": "O at 2.15, 2.22, 2.26, 2.27 and 2.30 Å; nearest metal In at 2.81 Å", "from_the_defect_Å": 2.7, "in_the_perfect_film": "O at 2.13, 2.16, 2.17, 2.19, 2.24 and 2.25 Å; nearest metal Ga at 3.09 Å", "moved_from_there_Å": 0.51, "s_electrons_gained_in_r²SCAN": 0.08, "in_the_perfect_film_in_r²SCAN": {"C_Q_MHz": 90, "η": 0.4}, "C_Q_MHz": {"r²SCAN": 165, "LAK": 172, "HSE06": 178}, "η": {"r²SCAN": 0.46, "LAK": 0.58, "HSE06": 0.49}}], "other_atoms_within_4_Å": {"columns": "the atom (and its neighbours), its distance from the defect in Å, C_Q in MHz in the perfect film in r²SCAN, the same here in r²SCAN, LAK and HSE06, and η here in r²SCAN", "rows": ["O 143 (InGa2Zn) 1.85 2.88 -2.55 -2.50 -2.63 0.96", "Zn 62 (5 O, was 4 O) 2.34 19.3 14.7 15.1 15.3 0.68", "O 86 (In3Ga) 2.46 -2.69 -3.04 -2.93 -3.12 0.52", "Ga 45 (5 O) 2.51 -10.4 11.8 11.8 11.9 0.86", "O 159 (In2Ga2) 2.61 3.25 3.67 3.44 3.84 0.46", "O 136 (In2Ga2) 2.64 -2.79 2.76 2.70 -2.83 0.99", "In 26 (6 O) 2.69 -166 161 161 167 0.74", "In 32 (6 O) 2.71 119 121 120 129 0.46", "O 149 (InGaZn2, was InGaZn) 2.77 5.07 2.94 2.79 3.04 0.46", "Ga 41 (5 O) 2.80 20.4 16.4 16.4 16.7 0.44", "O 91 (InGaZn) 2.80 4.28 4.58 4.31 4.77 0.48", "O 98 (In2Ga) 3.34 5.42 5.38 4.99 5.62 0.60", "Ga 59 (4 O) 3.47 -14.9 -15.3 -15.3 -15.9 0.75", "O 75 (In3Zn) 3.50 1.28 -1.11 -0.97 -1.37 0.69", "In 25 (6 O, was 5 O) 3.53 194 171 169 177 0.13", "O 116 (In3, was In3Zn) 3.59 3.65 4.26 3.91 4.49 0.70", "O 111 (InGa2) 3.64 3.39 3.42 3.17 3.60 0.19", "O 109 (In2GaZn) 3.90 -1.46 -1.20 -1.14 -1.29 0.91"]}, "run_times": ["r²SCAN ground state, with core levels and field gradients, in VASP, 2 runs (174 to 175 atoms): 693 to 734 s each on 16 vCPUs (AMD EPYC, Intel Xeon).", "LAK ground state, with core levels and field gradients, in VASP (175 atoms): 803 s on 16 vCPUs (AMD EPYC).", "HSE06 ground state, with core levels and field gradients, in VASP (175 atoms): 3,174 s on 16 vCPUs (Intel Xeon)."]}